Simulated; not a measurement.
{"formula": "TiIrTe4", "space_group": "P2/m", "property": "Bader charges", "method": {"name": "r²SCAN+rVV10, with Bader's analysis of the density", "program": "our DFT code", "known_error": "In our tests on over 100 crystals, our DFT code's and VASP's mean charges of an element differed by 0.01 e in the median, and by about 0.3 e at most, in perchlorates, where our DFT code's match a calculation with all the electrons."}, "notes": ["Sites are numbered by element in the order of the structure's list, and are given only where an element's atoms differ by 0.05 e or more.", "A Bader charge is not an oxidation state: in a salt it's usually smaller, and in an alloy it also counts how the atoms share the space.", "Our own script averages the atoms' charges, and gives any maximum of the density on a bond between two like atoms of a non-metal or metalloid to those atoms.", "Electrons between the atoms, as in an electride, count as an atom's unless the density has a maximum there.", "The values leave out spin–orbit coupling."], "values": {"mean_charges_e": {"Ti": 1.47, "Ir": -0.35, "Te": -0.28}, "charges_of_unlike_sites_e": {"Te1": -0.13, "Te2": -0.43}, "mean_basin_volumes_Å3": {"Ti": 10.8, "Ir": 19.7, "Te": 32.6}}, "structure": {"cell": {"a": 6.243, "b": 3.827, "c": 6.732, "beta": 92.06}, "sites": [["Ti", "1a", 0, 0, 0], ["Ir", "1e", 0.5, 0.5, 0], ["Te", "2m", 0.3424, 0, 0.7587], ["Te", "2n", 0.1748, 0.5, 0.2544]], "relaxed_in": "r²SCAN+rVV10", "starting_structure": "a calculated one from the Alexandria database"}, "ground_state": {"method": "r²SCAN+rVV10", "program": "our DFT code", "energy_above_hull_meV_per_atom": 98, "magnetic_order": "none"}, "run_times": {"this_property": ["Our DFT code, r²SCAN+rVV10 single point with Bader charges (6 atoms, 540 k-points): 12 s on 16 vCPUs (AMD EPYC)."]}}